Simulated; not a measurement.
{"title": "The binding of Mn–Mn pairs in Ir", "host": {"structure": "face-centred cubic", "space_group": "Fm-3m (225)", "sites_in_the_supercell": 108, "its_shortest_side_Å": 11.6}, "method": "Plane-wave PAW DFT in VASP 6.6.1, at 0 K and with no zero-point energy, in one periodic supercell of the ideal crystal. The learned potential PET-MAD proposed starts, and r²SCAN relaxed them. PBEsol and RPBE are single points on those structures, scaled to each one's own volume, and might themselves prefer others. All three share r²SCAN's corrections for a denser k-mesh and for elastic images. Relaxations were at a fixed lattice, at 420 eV on a 2×2×2 shifted mesh. The pairs' began shaken, and any symmetry that they nearly ended with was then made exact. The guests' values are from final single points at 500 eV, on a 4×4×4 shifted mesh, with Gaussian smearing of 0.2 eV extrapolated to none. The denser mesh is 6×6×6 shifted, with r²SCAN's density held, so VASP warns of its stress and forces, which aren't used. The potential relaxed 15 placings of the pair, and r²SCAN 3 of those: the nearest few, and the potential's lowest. So a lower form, or a bound one further apart, can have been missed. Alone, Mn was relaxed with spin. The pairs were relaxed with spin, with their two moments both parallel and opposed. A run with spin began with a few cycles of PBEsol+U, which aren't meant to converge, so that its moments started full. No value has a U.", "definitions": "A binding energy is the total energy of the two lone guests' cells, less that of the pair's cell and the perfect one, so it's positive where they attract. It's corrected for each cell's elastic energy with its periodic images, by point dipoles in an anisotropic continuum, from r²SCAN's stresses and stiffness in all three methods. Each guest is on the site that r²SCAN found lowest for it alone, of those listed as tried, and may shift in a pair. Only the lowest place of each sort is given, and another, such as a second kind of void, can lie within 0.03 eV. The host lacks only the atoms that the guests replace. No further vacancy, antisite or third guest takes part, and nothing precipitates, though any of those may lie far lower. Spins are collinear, with no spin–orbit coupling. A relaxation volume is that by which the free crystal would swell, and a moment is that in the atom's own sphere. A guest's neighbours are the host's atoms up to 0.35 Å beyond its nearest. A lone guest's offset of under 0.1 Å from its site may only be left from a shaken start.", "lab_check": "Pairs of two substitutional guests narrowly missed one of our marks against measurements. For five first-neighbour pairs of In in Cu and Ag, measured by perturbed angular correlation (tabulated by Baumvol et al., Phys. Rev. B 22, 5115), r²SCAN's mean error is 0.032 eV, or 29% of their mean binding, where the mark was 30%. But its mean error in their differences is 78% of the mean difference, where the mark was 70%. The sign is right in those five, and in five of six others of In in Ag (measured by Sternik and Królas). The sixth, In–Mn, attracts in the lab, while r²SCAN finds next to no binding. No other host, and no non-metal guest, was checked.", "known_errors": "The cell's size is probably the largest error. Going from 108 to 256 atoms moved r²SCAN's binding energy of the closest pair by 0.004 eV (2%) for Al–Al in Cu and 0.005 (10%) for Cu–Cu in Al, but by 0.08 (48%) for Ti–O in Al, whose greatest fell by 0.06 (60%). So one of under about 0.1 eV may be the cell's, even where the methods agree. Relaxing at the coarser settings can leave 0.02 eV, which is 20% of a weak binding of 0.1 eV. In five cases, denser meshes moved r²SCAN's by up to 0.024 eV (at most 14% of a case's largest), and the other two methods', with the shared correction, by up to 0.04 (at most 42%). In two, a higher cutoff with harder datasets moved them by up to 0.008 eV (5%). Those tests moved a lone guest's relaxation volume by up to 1.3 Å³ (20%). A harder search with the same potential, from another seed, found no lower pair in 6 of 6 cases. All these tests were in Al or Cu, but for one of the self-consistent mesh in Mo. Halving the smearing moves a binding energy by 0.005 eV on average (5% of a weak one), and by up to 0.025. No second code has repeated these values.", "host's_volume_per_atom_Å³": {"r²SCAN": 14.3, "PBEsol": 14.09, "RPBE": 14.69}, "lone_guests_in_r²SCAN": {"Mn": {"site": "in place of Ir", "neighbours_Å": "12 Ir at 2.71", "off_its_site_Å": 0.0, "Bader_charge": 0.99, "moment_μB": 3.54, "relaxation_volume_Å³": -1.0, "principal_elastic_dipoles_eV": [-2.4, -2.4, -2.4]}}, "pairs": [{"distance_Å": 2.73, "binding_energy_eV": {"r²SCAN": -0.05, "PBEsol": -0.066, "RPBE": -0.043}, "of_which_the_corrections_eV": {"for_images": 0.001, "to_the_densest_mesh": 0.014}, "r²SCAN": {"their_sites'_distance_Å": 2.72, "shared_neighbours": 4, "change_in_relaxation_volume_Å³": 0.1, "host's_largest_move_Å": 0.02, "first Mn": {"neighbours_Å": "10 Ir at 2.71, 1 Ir at 2.72", "off_its_site_Å": 0.0, "Bader_charge": 0.95, "moment_μB": 3.55}, "second Mn": {"neighbours_Å": "10 Ir at 2.71, 1 Ir at 2.72", "off_its_site_Å": 0.0, "Bader_charge": 0.95, "moment_μB": -3.55}, "other_orders_of_the_moments": [{"moments_μB": [3.57, 3.57], "eV_above": 0.084}]}}, {"distance_Å": 3.82, "binding_energy_eV": {"r²SCAN": -0.041, "PBEsol": -0.033, "RPBE": -0.031}, "of_which_the_corrections_eV": {"for_images": 0.001, "to_the_densest_mesh": 0.013}, "r²SCAN": {"their_sites'_distance_Å": 3.85, "shared_neighbours": 4, "change_in_relaxation_volume_Å³": 0.0, "host's_largest_move_Å": 0.01, "first Mn": {"neighbours_Å": "8 Ir at 2.71, 4 Ir at 2.73", "off_its_site_Å": 0.01, "Bader_charge": 0.99, "moment_μB": 3.53}, "second Mn": {"neighbours_Å": "8 Ir at 2.71, 4 Ir at 2.73", "off_its_site_Å": 0.01, "Bader_charge": 0.99, "moment_μB": 3.53}, "other_orders_of_the_moments": [{"moments_μB": [3.52, -3.52], "eV_above": 0.037}]}}, {"distance_Å": 4.72, "binding_energy_eV": {"r²SCAN": -0.017, "PBEsol": -0.017, "RPBE": -0.013}, "of_which_the_corrections_eV": {"for_images": 0.001, "to_the_densest_mesh": 0.004}, "r²SCAN": {"their_sites'_distance_Å": 4.72, "shared_neighbours": 2, "change_in_relaxation_volume_Å³": 0.0, "host's_largest_move_Å": 0.01, "first Mn": {"neighbours_Å": "7 Ir at 2.71, 5 Ir at 2.72", "off_its_site_Å": 0.0, "Bader_charge": 0.99, "moment_μB": 3.54}, "second Mn": {"neighbours_Å": "7 Ir at 2.71, 5 Ir at 2.72", "off_its_site_Å": 0.0, "Bader_charge": 0.99, "moment_μB": -3.54}, "other_orders_of_the_moments": [{"moments_μB": [3.55, 3.55], "eV_above": 0.017}]}}], "greatest_binding_energy_of_these_eV": {"r²SCAN": -0.017, "PBEsol": -0.017, "RPBE": -0.013}, "the_methods'_agreement": {"the_closest_form": "repels in r²SCAN, PBEsol and RPBE", "each_method's_lowest_form": "is within 0.02 eV of no binding in r²SCAN, PBEsol and RPBE", "methods_that_prefer_another_form_than_r²SCAN's_by_over_0.02_eV": "none"}, "atoms_near_r²SCAN's_lowest_pair_Å": "Mn 0.00 0.00 0.00; Mn 1.92 1.92 -3.85; Ir 0.01 0.01 -3.85; Ir 1.92 1.92 -0.01; Ir -1.92 0.00 1.92; Ir 0.00 -1.92 1.92; Ir -1.92 0.00 -1.92; Ir 3.84 1.93 -5.77; Ir 1.93 3.84 -5.77; Ir 3.84 1.92 -1.93; Ir 0.00 -1.92 -1.92; Ir 1.92 3.84 -1.93; Ir 0.00 1.92 1.92; Ir 0.01 1.93 -5.77; Ir 1.92 0.00 1.92; Ir 1.93 0.01 -5.77; Ir -1.92 -1.92 0.00; Ir 3.84 3.84 -3.85; Ir -1.92 1.92 0.00; Ir 0.00 3.85 -3.85; Ir 3.85 0.00 -3.85; Ir 1.92 -1.92 0.00; Ir 0.01 1.92 -1.93; Ir 1.92 0.01 -1.93", "run_times": ["a reference's energy against its size, by r²SCAN in VASP (1 atoms): 72 s on 32 vCPUs (AMD EPYC).", "a reference's energy against its size, by PBEsol in VASP (1 atoms): 39 s on 32 vCPUs (AMD EPYC).", "a reference's energy against its size, by RPBE in VASP (1 atoms): 39 s on 32 vCPUs (AMD EPYC).", "a relaxation by r²SCAN at the quick settings, in VASP, 8 runs (108 atoms): 676 to 5,101 s each on 32 vCPUs (AMD EPYC, Intel Xeon).", "the strained host, for its stiffness, by r²SCAN in VASP, 6 runs (1 atoms): 313 to 358 s each on 32 vCPUs (AMD EPYC, Intel Xeon).", "tests of the perfect cell for a distortion and a moment, by r²SCAN in VASP (108 atoms): 4,508 s on 32 vCPUs (AMD EPYC).", "a single point by r²SCAN at the final settings, and on a denser mesh with its density held, in VASP, 8 runs (108 atoms): 1,880 to 37,200 s each on 32 vCPUs (AMD EPYC).", "a search with the learned potential PET-MAD, 2 runs: 94 to 101 s each on 8 vCPUs (AMD EPYC).", "a single point by PBEsol at the final settings, in VASP, 5 runs (108 atoms): 328 to 11,754 s each on 32 vCPUs (AMD EPYC).", "a single point by RPBE at the final settings, in VASP, 5 runs (108 atoms): 547 to 22,635 s each on 32 vCPUs (AMD EPYC, Intel Xeon)."]}